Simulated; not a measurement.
{"formula": "LaIrPd", "space_group": "Imma", "property": "Bader charges", "method": {"name": "r²SCAN, with Bader's analysis of the density", "program": "our DFT code", "known_error": "In our tests on over 100 crystals, our DFT code's and VASP's mean charges of an element differed by 0.01 e in the median, and by about 0.3 e at most, in perchlorates, where our DFT code's match a calculation with all the electrons."}, "notes": ["A Bader charge is not an oxidation state: in a salt it's usually smaller, and in an alloy it also counts how the atoms share the space.", "Our own script averages the atoms' charges, and gives any maximum of the density on a bond between two like atoms of a non-metal or metalloid to those atoms.", "Electrons between the atoms, as in an electride, count as an atom's unless the density has a maximum there.", "The values leave out spin–orbit coupling."], "values": {"mean_charges_e": {"La": 1.43, "Ir": -0.9, "Pd": -0.53}, "mean_basin_volumes_Å3": {"La": 19.6, "Ir": 20.7, "Pd": 17.7}}, "structure": {"cell": {"a": 5.427, "b": 5.477, "c": 7.803}, "sites": [["La", "4e", 0, 0.25, 0.6281], ["Ir", "4a", 0, 0, 0], ["Pd", "4c", 0.25, 0.25, 0.25]], "relaxed_in": "r²SCAN", "starting_structure": "a calculated one from the Alexandria database"}, "ground_state": {"method": "r²SCAN", "program": "our DFT code", "energy_above_hull_meV_per_atom": 64, "magnetic_order": "none"}, "run_times": {"this_property": ["Our DFT code, r²SCAN single point with Bader charges (6 atoms, 9×9×9 k-mesh): 27 s on 4 vCPUs (AMD EPYC)."]}}